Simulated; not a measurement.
{"formula": "MnGeO", "space_group": "Imm2", "property": "magnetocrystalline anisotropy and orbital moments", "method": {"name": "r²SCAN with spin–orbit coupling, by second variation with a local stand-in for r²SCAN's exchange–correlation kernel in the spins' response", "program": "dft", "known_error": "On 20 ferromagnetic metals in our tests, given their measured structures and orders, it had the measured easy direction for 15 and the anisotropy constant within a factor of two for 10, but another order can reverse its sign."}, "notes": ["These values belong to the calculated collinear order, which may well not be the real one, and another order would have others.", "The finest k-mesh has 1,800 points, with 101 empty bands and a smearing of 0.1 eV.", "The remaining notes are on the crystal's structure and ground state.", "Without a U, r²SCAN can turn an insulating oxide or halide with moments into a metal.", "r²SCAN can give a metal moments that are too large, or that the real one lacks, and can choose the wrong order.", "r²SCAN's large moments on Mn made several metals' volumes over 5% too large in our tests."], "caution": "The crystal's structure or ground state is in some doubt; see the notes after the results.", "structure": {"cell": {"a": 3.402, "b": 4.097, "c": 12.266}, "sites": [["Mn", "2a", 0, 0, 0], ["Mn", "2a", 0, 0, 0.3804], ["Ge", "2b", 0, 0.5, 0.1645], ["Ge", "2b", 0, 0.5, 0.6997], ["O", "2b", 0, 0.5, 0.0008], ["O", "2b", 0, 0.5, 0.4076]], "relaxed_in": "r²SCAN", "starting_structure": "a calculated one from the Alexandria database"}, "values": {"anisotropy_constant_MJ_per_m3": null}, "ground_state": {"method": "r²SCAN", "program": "dft", "energy_above_hull_meV_per_atom": 281, "magnetic_order": "antiferromagnetic"}, "notes_on_the_results": {"notes": ["None of the figures below is given as a value, since it is an oxide or a halide that comes out as a metal, which is often false and then spoils the anisotropy.", "Spin–orbit coupling is added to the collinear state by second variation. In r²SCAN the spin moments within atomic spheres are Mn1 ±3.74, Mn2 ±3.89, O1 ±0.05, O2 ±0.05 μB.", "The easiest direction comes out as b. Spins along [1 0 −0.38] cost 0.042 meV per magnetic atom more, and along [1 0 0.20], the hardest, 0.151. The barrier between the first two is K = 0.159 MJ/m³, to within about 0.005 from the k-points and their smearing. The order has less symmetry than the crystal, and this is for the domain whose spins are reversed by the shortest step along [1 1 −1] and kept by that along [111].", "Orbital moments within atomic spheres, in second variation, with the spins along b and then along [1 0 −0.38], and positive where parallel to the atom's spin: Mn1 0.000 and −0.005; Mn2 0.001 and −0.002 μB.", "In the calculated order, spins are opposed in half of the Mn1–Mn2 pairs at 3.04 Å and in all of the Mn1–Mn1 pairs at 3.40 Å. An element's sites are numbered as they come in the structure. The real crystal's pattern can be another.", "The remaining notes are on the crystal's structure and ground state.", "In its magnetic order, a distortion strains the crystal by up to 1.0% and shifts atoms by up to 0.06 Å, which is averaged out in the structure that is given."]}, "run_times": {"this_property": ["r²SCAN single point with force-theorem magnetic anisotropy, 2 runs (12 atoms, 225 k-points, spin-polarised): 62 s and 5.6 min (1,800-point k-mesh for the non-self-consistent bands) on 16 vCPUs (AMD EPYC).", "pymatgen, Ewald sums of magnetic dipoles: 1 s on 4 vCPUs (AMD EPYC).", "Together these used 1.8 vCPU-hours."]}}